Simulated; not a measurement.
{"formula": "BaSrRh2Si2", "space_group": "P4mm", "property": "orbital make-up of the electronic states", "method": {"name": "r²SCAN+rVV10, with Löwdin's projections of the states", "program": "our DFT code", "known_error": "In our tests on 61 crystals, our DFT code and VASP agreed within 0.05 eV on a centre and 1 point on a share nine times in ten, but another choice of orbitals often changes a share by 10 to 60% of itself, and typically moves a centre by 0.1 eV, or by 0.3 for an early metal's d and 0.7 for a metal's p."}, "notes": ["Our DFT code projects the states on free atoms' orbitals, made orthogonal by Löwdin's method, and our own script averages over energy, so counts and shares are approximate.", "A shell's centre is the mean energy of the middle 80% of its filled states, over all its element's atoms, and its marks are the means around their 10% and 90% points. Its count includes its share of the bonds, so a formally empty shell has one too.", "Energies are from the Fermi level, and states are counted down to −12 eV, or −17 for Ba 5p and Si 3p. A shell may have gaps between its marks, so its centre is a mean and needn't be a level. Weight in a distant band can pull a mark far out, and the centre too.", "Densities of states are of both spins, and are converged to about 5%, except beside narrow peaks and in dips. Those at the Fermi level are averaged over about 0.1 eV, so beside a steep edge they take in its tail.", "The rest of the states lies in shells that aren't named, such as most elements' outer s, or in no orbital, as between the atoms. Most metals' empty p shells aren't projected on, so their neighbours' counts and shares take in part of that weight.", "The empty d shells of Ba and Sr are projected on for the shares, and not for the counts.", "The d shells of Ba and Sr are wide enough to take in part of the neighbours' states, so their weight at the Fermi level can be too high.", "These states are calculated without spin–orbit coupling, which would split Ba 5p."], "structure": {"cell": {"a": 4.079, "c": 9.373}, "sites": [["Ba", "1a", 0, 0, 0], ["Sr", "1b", 0.5, 0.5, 0.3985], ["Rh", "2c", 0.5, 0, 0.6853], ["Si", "1a", 0, 0, 0.557], ["Si", "1b", 0.5, 0.5, 0.8141]], "relaxed_in": "r²SCAN+rVV10", "starting_structure": "a calculated one from the Open Quantum Materials Database"}, "values": {"filled_shells": {"Ba 5p": {"electrons_per_atom": 6.0, "centre_eV": -13.9, "lower_mark_eV": -14.2, "upper_mark_eV": -13.6}, "Rh 4d": {"electrons_per_atom": 8.5, "centre_eV": -3.25, "lower_mark_eV": -5.4, "upper_mark_eV": -1.5}, "Si 3p": {"electrons_per_atom": 3.1, "centre_eV": -3.07, "lower_mark_eV": -5.2, "upper_mark_eV": -0.7}}, "states_at_the_fermi_level_per_eV_per_atom": 0.47, "mean_states_per_eV_per_atom_in_ranges_from_the_fermi_level": {"−1.5 to 0 eV": 0.51, "−0.3 to 0 eV": 0.71, "0 to 0.3 eV": 0.38, "0 to 1.5 eV": 0.58}, "shares_at_the_fermi_level_percent": {"Ba 5d": 26, "Sr 4d": 21, "Si 3p": 18, "Rh 4d": 16, "the rest": 20}, "states_at_the_fermi_level_per_eV_per_atom_of_its_element": {"Ba 5d": 0.73, "Sr 4d": 0.58, "Rh 4d": 0.22, "Si 3p": 0.25}}, "ground_state": {"method": "r²SCAN+rVV10", "program": "our DFT code", "energy_above_hull_meV_per_atom": 2, "magnetic_order": "none"}, "notes_on_the_results": {"notes": ["Within 1.5 eV of the Fermi level the density of states, per eV and atom and averaged over about 0.1 eV, is highest (1.03) at +0.90 eV. Within 1.5 eV of the Fermi level it is lowest (0.25) at −0.60 eV."]}, "run_times": {"this_property": ["Our DFT code, r²SCAN+rVV10 single point with density of states, 2 runs (6 atoms, 324 k-points, 1,792-point k-mesh for the density of states): 18 to 20 s each on 16 vCPUs (AMD EPYC).", "Of these, the runs added for the analysis of the shells (methods run: r²SCAN+rVV10) used 5.3 vCPU-minutes.", "Of these, the runs added for the analysis of the Fermi level (methods run: r²SCAN+rVV10) used 4.8 vCPU-minutes.", "A calculation may also rest on runs that weren't added for it."]}}